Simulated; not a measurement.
{"formula": "CoNi3Si2", "space_group": "Ibam", "property": "optical response and colour of a metal", "method": {"name": "r²SCAN", "program": "dft", "known_error": "In our tests on 21 metals, its reflectance near 633 nm missed the measured one by 4 percentage points in the median, but by 19 to 28 in copper, TiN and AuAl₂, and in an earlier test by 38 in VN."}, "notes": ["The spectrum is that of independent particles, without local fields or spin–orbit coupling. The free electrons' damping isn't calculated, but taken as 0.1 eV. The transitions between bands are smeared by 0.1 eV, and their lifetimes, which would smooth peaks and dips, are left out.", "A reflectance is a flat surface's at normal incidence, and the colour is that of its mirror reflection in daylight. They and ε are means over polarisations. The film is free-standing and has that mean ε, and the sunlight is AM1.5G. The sphere is far smaller than the wavelength, and a value for a range is a mean over photon energy.", "The lowest plasmon is taken as the first energy at which ε₁ rises through zero with an ε₂ under 2, or under 5 if that zero is sharp. The strongest peak of energy loss can lie far higher. Over 8 eV ε₁ often grazes zero, so the plasmon can be many eV wide, and another zero could have counted. Its energy hasn't been tested against measurement.", "The remaining notes are on the crystal's structure and ground state.", "r²SCAN puts the magnetic metals Cr, Fe and Co too low in energy beside many of their compounds, so one that has been made can seem unstable, most of all where that element is among its competing phases."], "values": {"unscreened_plasma_energy_of_free_electrons_eV": 3.37, "least_unscreened_plasma_energy_over_polarisations_eV": 3.21, "polarisation_of_plasmon_and_onset": "none, as they are those of the mean ε", "lowest_plasmon_eV": 19.43, "interband_onset_eV": null, "reflectance_percent": {"450 nm": 51, "550 nm": 54, "633 nm": 56, "650 nm": 56}, "permittivity_at_633_nm": {"ε1": 1.9, "ε2": 24}, "interband_ε2": {"0.5 eV": 20, "0.75 eV": 21, "1 eV": 23, "1.25 eV": 37, "1.5 eV": 30, "2 eV": 23, "3 eV": 13, "5 eV": 11}, "colour_CIELAB": {"L*": 79, "a*": 0, "b*": 4, "C*": 4}, "sunlight_absorbed_by_an_opaque_piece_percent": 45, "daylight_through_a_10_nm_film_percent": 22, "width_of_hyperbolic_range_eV": 0.0, "absorption_of_a_small_sphere_in_water_um2_per_um3": {"400 to 700 nm": 16, "700 to 1350 nm": 4.0}, "mean_interband_ε2_from_800_to_2500_nm": 27}, "structure": {"cell": {"a": 4.819, "b": 11.595, "c": 4.828}, "sites": [["Co", "4a", 0, 0, 0.25], ["Ni", "4b", 0.5, 0, 0.25], ["Ni", "8j", 0.2376, 0.3196, 0], ["Si", "8j", 0.2387, 0.1279, 0]], "relaxed_in": "r²SCAN", "starting_structure": "a calculated one from the Alexandria database"}, "ground_state": {"method": "r²SCAN", "program": "dft", "energy_above_hull_meV_per_atom": 105, "magnetic_order": "none"}, "notes_on_the_results": {"notes": ["The free electrons' plasma energy is 3.37 eV (3.5 along a, 3.2 along b and 3.4 along c). The mean ε₁ first rises through zero at 0.62 eV, but with an ε₂ of 22 that is too damped to count as a plasmon. The lowest zero that is sharp, or has little loss, is the plasmon at 19.43 eV.", "Up to 8 eV, the mean ε₂ of the transitions between bands has local peaks of 40 at 1.3 eV and 12 at 4.8 eV. It is already over 1 at 0.3 eV, the lowest energy that is looked at, so no onset is given. A clear window, in which it stays under 1 just above the plasmon, is looked for only where the plasmon lies under 5 eV.", "At 633 nm, by axis, ε is 6.2 + 25i along a, −5.9 + 24i along b and 5.4 + 24i along c. Depending on the polarisation, it reflects 54% along a, 61% along b and 54% along c, a contrast of 8 points by the unrounded values.", "The absorption of a small sphere of it in water has no strong, clear peak between 0.5 and 5 eV, but rises to 47 μm² per μm³ by 5 eV. The sphere's plasmon needs ε₁ near −3.5 and a small ε₂.", "From 1.38 eV to 2.81 eV, ε₁ is negative for one polarisation and positive for another, and that is the widest of several such stretches. But to count as hyperbolic it has to be larger in size than ε₂ in both, and no such range is 0.05 eV wide. Within that stretch it comes nearest at 1.56 eV, where ε is 8.0 + 24i along a, −10 + 34i along b and 8.0 + 23i along c."]}, "run_times": {"this_property": ["r²SCAN single point with independent-particle optics (12 atoms, 480 k-points, 240-point k-mesh for the optics, 165 bands, k·p interpolation between the k-points): 3.8 min on 4 vCPUs (Intel Xeon)."]}}